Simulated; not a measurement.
{"formula": "RbGeH2", "space_group": "C2", "property": "electric field gradients and quadrupole couplings", "method": {"name": "r²SCAN+rVV10", "program": "dft", "known_error": "In our tests on 74 crystals, 83 quadrupole couplings of various elements lay typically 10% from the measured ones, and within 25% four times in five, though small ones can be far off."}, "notes": ["The gradients are for atoms at rest. Vzz is the tensor's principal value of largest size. A coupling is the size of eQVzz/h, for the isotope's tabulated quadrupole moment Q (Stone, IAEA, INDC(NDS)-0833, 2021). A site's number counts its element's sites in the structure's order.", "Our tests had no ²H.", "The remaining notes are on the crystal's structure and ground state.", "The gap in r²SCAN+rVV10 is typically 20 to 30% too narrow, by our tests."], "values": {"sites": {"Rb": {"Vzz_1e21_V_per_m2": -1.7, "asymmetry": 0.3, "Vzz_axis": "at 25° to the line to its nearest atom, an H", "isotope": "87Rb", "quadrupole_coupling_size_MHz": 5.49, "highest_NQR_line_MHz": 2.79}, "Ge": {"Vzz_1e21_V_per_m2": -11.5, "asymmetry": 0.54, "isotope": "73Ge", "quadrupole_coupling_size_MHz": 54.6, "highest_NQR_line_MHz": 8.88}, "H1": {"Vzz_1e21_V_per_m2": 1.0, "asymmetry": 0.08, "isotope": "2H", "quadrupole_coupling_size_MHz": 0.069, "highest_NQR_line_MHz": 0.053}, "H2": {"Vzz_1e21_V_per_m2": 1.01, "asymmetry": 0.09, "isotope": "2H", "quadrupole_coupling_size_MHz": 0.07, "highest_NQR_line_MHz": 0.054}}}, "structure": {"cell": {"a": 11.69, "b": 5.355, "c": 8.055, "beta": 131.05}, "sites": [["Rb", "4c", 0.2415, 0, 0.2436], ["Ge", "4c", -0.005, 0.4795, 0.8376], ["H", "4c", 0.013, 0.7692, 0.8089], ["H", "4c", 0.186, 0.4973, 0.3409]], "relaxed_in": "r²SCAN+rVV10", "starting_structure": "a calculated one from the Alexandria database"}, "ground_state": {"method": "r²SCAN+rVV10", "program": "dft", "energy_above_hull_meV_per_atom": 23, "magnetic_order": "none"}, "run_times": {"this_property": ["r²SCAN+rVV10 single point with electric field gradients (8 atoms, 240 k-points): 31 s on 4 vCPUs (Intel Xeon)."]}}